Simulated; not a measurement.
{"formula": "KH", "space_group": "Fm-3m", "property": "point defect", "of": {"defect": "interstitial K"}, "method": {"name": "HSE06 supercell at one k-point, with the atoms held where r²SCAN left them after a search in PBEsol, and corrected for its size", "program": "VASP 6.6.1, with our DFT code for the band gap and the permittivities, and pydefect 0.10.1 for the correction", "known_error": "This sort of defect wasn't checked systematically, but donors' levels deeper than 0.1 eV were 0.3 eV from measured ones on average, and anion vacancies' 0.5 eV."}, "notes": ["Charges from +1 to −1 were calculated, in a supercell of 54 atoms whose images lie 12.0 Å apart. There, at one mean-value k-point, away from Γ, VASP relaxed four defect structures with PBEsol, and then, with r²SCAN, the best at each charge that the defect held. A relaxation stops, often at its first step in the second functional, once it is predicted to gain under 4 meV more in the first or 8 meV in the second, and that gain is counted. One that runs out of steps may have up to 50 meV left. The size correction (after Kumagai and Oba) uses a static permittivity of 7.1.", "Only the nearest neighbours are listed, so longer bonds may be left out.", "The remaining notes are on the crystal's structure and ground state.", "The gap in r²SCAN is typically 20 to 30% too narrow, by our tests."], "caution": "Some of these results are doubtful; see the notes after them.", "values": {"host_band_gap_eV": 4.5, "stable_charges": [1, 0], "transition_levels": [{"charges": "+1/0", "above_valence_band_eV": 4.36, "below_conduction_band_eV": 0.14, "kind": "shallow donor"}]}, "structure": {"cell": {"a": 5.658}, "sites": [["K", "4a", 0, 0, 0], ["H", "4b", 0.5, 0.5, 0.5]], "relaxed_in": "r²SCAN", "starting_structure": "a measured one from the Crystallography Open Database"}, "ground_state": {"method": "r²SCAN", "program": "our DFT code", "energy_above_hull_meV_per_atom": 0, "magnetic_order": "none"}, "repeats": [{"of": "the study of a defect in HSE06", "report": ["Our DFT code repeated one HSE06 run for each charge that counts, on the structure that was picked from VASP's runs, with its own PAW files. Counting from the valence-band top, it has (+1/0) shallow, about 0.14 eV from the conduction-band bottom by a hydrogen-like model (shallow, about 0.14 eV from the conduction-band bottom by a hydrogen-like model). VASP's values are in brackets. Any hydrogen-like estimate comes from our DFT code's own mass. The gap, the step from the supercell's k-point to the true valence-band top and the permittivity weren't repeated. Our DFT code's orbitals weren't examined, so VASP's runs decide which states count. A shallow level is a hydrogen-like estimate, and the search for a deeper state wasn't repeated.", "VASP finds no acceptor level, and the states that our DFT code repeated give none.", "The repeat doesn't remove any doubt that the notes give."], "run_times": {"this_calculation": ["Our DFT code, HSE06 single point, 2 runs (1 k-point): 29 s (54 atoms) and 35 s (55 atoms, charged cell) on 16 vCPUs (AMD EPYC).", "pydefect, finite-size charge corrections: 2 s on 4 vCPUs (Intel Xeon).", "Our DFT code, r²SCAN single point with band energies (2 atoms, 7×7×7 k-mesh, bands at 26 k-points): 3 s on 4 vCPUs (Intel Xeon).", "Together these used 17 vCPU-minutes."]}}], "notes_on_the_results": {"notes": ["VASP then ran HSE06 on two of the defect's structures and on the perfect cell, with the atoms held. Those are the states that were stable in r²SCAN or might become so, and the hybrid hasn't tested any other charge. The valence-band top is the perfect cell's highest level, moved by r²SCAN's step from its k-point to the true top, and the gap of 4.5 eV is HSE06's by our DFT code.", "As the Fermi level rises through the gap, the defect's charge goes from +1 to 0. (+1/0) is shallow: no deeper state of its electron was found, and a hydrogen-like model with a calculated band mass of 0.52 free-electron masses binds it by roughly 0.14 eV. No negative state was found to be stable in the gap.", "Counting from the valence-band top, the study from r²SCAN's energies, in the same gap, has (+1/0) shallow, about 0.14 eV from the conduction-band bottom by a hydrogen-like model.", "At a charge of +1, it has 4 H at 2.48 Å and 4 K at 3.00 Å.", "In HSE06 some of the charge is in a band at a charge of 0, so that state is left out.", "These further numbers aren't settled. A state at a charge of 0 isn't counted, since some of the charge is in a band. If it is counted, then by HSE06's own states, at +1 and 0, (+1/0) lies 0.24 eV below the conduction-band bottom. The energy of so spread an electron depends on the cell. At its one k-point, the perfect crystal's lowest empty level lies 0.22 eV above the conduction-band bottom, and the electron gains up to 0.11 eV by exchange with itself.", "A shallow level's depth isn't the hybrid's own, since the model takes its mass and permittivity from the study in r²SCAN. HSE06 often makes so wide a gap too narrow, by a few tenths of an eV or, in the widest, by over 2 eV, so levels may lie further from one edge or both than is given, and one just inside the true gap may be missed.", "The remaining notes are on the crystal's structure and ground state.", "Learned potentials relaxed some other structures of this formula and put them higher, and DFT didn't calculate them, so one may still be lower."]}, "run_times": {"this_property": ["Our DFT code, r²SCAN single point, 2 runs (2 atoms): 2 s (9×9×9 k-mesh) and 4 s (6×6×6 k-mesh) on 4 vCPUs.", "Our DFT code, HSE06 single point with band energies (2 atoms, 5×5×5 k-mesh, bands at 1 k-point): 2 s on 16 vCPUs (Intel Xeon).", "Our DFT code, r²SCAN single point with band energies (2 atoms, 7×7×7 k-mesh, bands at 4 k-points): 6 s on 4 vCPUs (Intel Xeon).", "Our DFT code, r²SCAN DFPT Γ-point phonons, permittivity and Born charges with their ground state (2 atoms, 6×6×6 k-mesh, further k-points of its own for the field's response): 10 s on 4 vCPUs (Intel Xeon).", "pydefect, finite-size charge corrections, 5 runs: 2 to 3 s each on 4 vCPUs, summing to 13 s.", "Its runs, timed or not, include those on the perfect crystal, and the semilocal search for the defect's structures."]}}